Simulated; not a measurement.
{"formula": "AgSn4Se8", "space_group": "R-3m", "property": "optical response and colour of a metal", "method": {"name": "r²SCAN+rVV10", "program": "dft", "known_error": "In our tests on 21 metals, its reflectance near 633 nm missed the measured one by 4 percentage points in the median, but by 19 to 28 in copper, TiN and AuAl₂, and in an earlier test by 38 in VN."}, "notes": ["The spectrum is that of independent particles, without local fields or spin–orbit coupling. The free electrons' damping isn't calculated, but taken as 0.1 eV. The transitions between bands are smeared by 0.1 eV, and their lifetimes, which would smooth peaks and dips, are left out.", "A reflectance is a flat surface's at normal incidence, and the colour is that of its mirror reflection in daylight. They and ε are means over polarisations. The film is free-standing and has that mean ε, and the sunlight is AM1.5G. The sphere is far smaller than the wavelength, and a value for a range is a mean over photon energy.", "The lowest plasmon is taken as the first energy at which ε₁ rises through zero with an ε₂ under 2, or under 5 if that zero is sharp. The strongest peak of energy loss can lie far higher."], "values": {"unscreened_plasma_energy_of_free_electrons_eV": 2.72, "least_unscreened_plasma_energy_over_polarisations_eV": 2.13, "polarisation_of_plasmon_and_onset": "across c", "lowest_plasmon_eV": 1.0, "interband_onset_eV": 0.46, "width_of_clear_window_above_plasmon_eV": 0.0, "reflectance_percent": {"450 nm": 33, "550 nm": 31, "633 nm": 29, "650 nm": 29}, "permittivity_at_633_nm": {"ε1": 9.7, "ε2": 4.2}, "interband_ε2": {"0.5 eV": 1.5, "0.75 eV": 8.2, "1 eV": 1.5, "1.25 eV": 1.9, "1.5 eV": 2.1, "2 eV": 4.0, "3 eV": 6.1, "5 eV": 12}, "colour_CIELAB": {"L*": 62, "a*": -2, "b*": -3, "C*": 3}, "sunlight_absorbed_by_an_opaque_piece_percent": 70, "daylight_through_a_10_nm_film_percent": 54, "width_of_hyperbolic_range_eV": 0.0, "absorption_of_a_small_sphere_in_water_um2_per_um3": {"400 to 700 nm": 6.0, "700 to 1350 nm": 4.7}, "mean_interband_ε2_from_800_to_2500_nm": 3.3}, "structure": {"cell": {"a": 7.74, "c": 19.505}, "sites": [["Ag", "3a", 0, 0, 0], ["Sn", "3b", 0, 0, 0.5], ["Sn", "9d", 0.5, 0, 0.5], ["Se", "6c", 0, 0, 0.2474], ["Se", "18h", 0.1642, 0.8358, 0.0848]], "relaxed_in": "r²SCAN+rVV10", "starting_structure": "a calculated one from the Alexandria database"}, "ground_state": {"method": "r²SCAN+rVV10", "program": "dft", "energy_above_hull_meV_per_atom": 2, "magnetic_order": "none"}, "notes_on_the_results": {"notes": ["The free electrons' plasma energy is 2.72 eV (3.0 across c and 2.1 along c). The plasmon is given for light polarised across c, where the crystal conducts best. With the transitions between bands, the lowest plasmon lies at 1.00 eV, where that polarisation's ε₁ rises through zero and ε₂, with the free electrons' part, is 2.4. With such a loss a zero counts only if its width is under a fifth of its energy, and this one's width is 0.14 eV, which depends on the assumed damping. By axis, the lowest plasmons are: 1.00 eV across c and none under 8 eV (a zero at 0.56 eV is too damped) along c.", "Up to 8 eV, the mean ε₂ of the transitions between bands has local peaks of 8.3 at 0.7 eV and 14 at 3.6 eV. For light polarised across c, the ε₂ of the transitions between bands first reaches 1 at 0.46 eV. It is over 1 at the plasmon, so no clear window, in which it would stay under 1, opens there.", "At 633 nm, depending on the polarisation, it reflects 30% across c and 27% along c, a contrast of 3 points.", "Between 0.5 and 5 eV, a small sphere of it in water absorbs with its most prominent peak at 0.94 eV, where its cross-section for each volume is 19 μm² per μm³ and ε is −2.3 + 3.5i for the polarisation that absorbs most. By 5 eV that cross-section has risen further, to 34. The sphere's plasmon needs ε₁ near −3.5 and a small ε₂.", "From 5.13 eV to 5.85 eV, ε₁ is negative for one polarisation and positive for another, and that is the widest of several such stretches. But to count as hyperbolic it has to be larger in size than ε₂ in both, and no such range is 0.05 eV wide. Within that stretch it comes nearest at 5.44 eV, where ε is −2.6 + 11i across c and 3.3 + 13i along c."]}, "run_times": {"this_property": ["r²SCAN+rVV10 single point with independent-particle optics (13 atoms, 6×6×6 k-mesh, 197 bands, k·p interpolation between the k-points): 38 s on 16 vCPUs (AMD EPYC)."]}}